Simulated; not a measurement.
{"formula": "Mo3Al", "space_group": "Pm-3n", "property": "relaxed structure and ground state", "method": {"name": "SCAN", "program": "VASP 6.6.1", "in_general": "The crystal is relaxed with density functional theory in VASP, a plane-wave PAW code, using SCAN, a meta-GGA functional, with spin. DFT starts from a learned potential's guess (PET-MAD or PET-OMat) where that lies near the starting structure, and from the starting structure too where the guess goes far. A few collinear magnetic orders are tried wherever a moment survives, and the relaxation keeps the starting symmetry unless such an order lowers it. All this is at 0 K, for perfectly ordered crystals, without zero-point energy, spin–orbit coupling, a Hubbard U or long-range dispersion forces. VASP gives the energies, forces and stresses, and our own optimiser moves the atoms and the cell, with the stress corrected for the finite cutoff."}, "structure": {"cell": {"a": 4.933}, "sites": [["Mo", "6c", 0.25, 0, 0.5], ["Al", "2a", 0, 0, 0]], "relaxed_in": "SCAN", "starting_structure": "a calculated one from the Materials Project", "before_relaxation": {"space_group": "Pm-3n", "cell": {"a": 4.951}, "sites": [["Mo", "6c", 0.25, 0, 0.5], ["Al", "2a", 0, 0, 0]]}}, "values": {"volume_Å3_per_atom": 15.01, "density_g_per_cm3": 8.71, "formation_energy_eV_per_atom": -0.261, "band_gap_eV": 0.0, "magnetic_order": "none"}, "notes_on_the_results": {"notes": ["Relaxed Mo₃Al: space group Pm-3n, 8 atoms in the primitive cell, 15.01 Å³ per atom, 8.71 g/cm³", "Neighbours: Mo has 10 Mo (2 at 2.47 and 8 at 3.02 Å) and 4 Al at 2.76 Å. Al has 12 Mo at 2.76 Å [icosahedron].", "Formation energy: −0.261 eV per atom, from bcc Mo (space group Im-3m) and fcc Al (space group Fm-3m).", "Magnetism: no moments. No lower state came from starting with parallel spins.", "Band gap (SCAN): none, so it is a metal. The density of states at the Fermi level, averaged over about 0.1 eV, is 0.42 per eV per atom."]}, "run_times": {"this_calculation": ["VASP, SCAN single point, 4 runs (8 atoms): from 39 s (256 k-points, light settings) to 2.0 min (256 k-points, spin-polarised, light settings) on 4 vCPUs (Intel Xeon), summing to 5.4 min.", "The learned potential PET-OMat, finite-difference Hessian to precondition DFT's relaxation (8 atoms): 8 s on 4 vCPUs (Intel Xeon).", "VASP, SCAN relaxation (8 atoms, 256 k-points, 3 steps): 3.1 min on 4 vCPUs (Intel Xeon).", "VASP, SCAN single point with band energies (8 atoms, 500 k-points, bands at 44 k-points): 3.8 min on 4 vCPUs (Intel Xeon).", "Together these used 50 vCPU-minutes."]}}